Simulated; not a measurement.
{"formula": "Sc2ZrFe4Si4", "space_group": "Immm", "property": "Bader charges", "method": {"name": "r²SCAN, with Bader's analysis of the density", "program": "our DFT code", "known_error": "In our tests on over 100 crystals, our DFT code's and VASP's mean charges of an element differed by 0.01 e in the median, and by about 0.3 e at most, in perchlorates, where our DFT code's match a calculation with all the electrons."}, "notes": ["Sites are numbered by element in the order of the structure's list, and are given only where an element's atoms differ by 0.05 e or more.", "A Bader charge is not an oxidation state: in a salt it's usually smaller, and in an alloy it also counts how the atoms share the space.", "Our own script averages the atoms' charges, and gives any maximum of the density on a bond between two like atoms of a non-metal or metalloid to those atoms.", "Electrons between the atoms, as in an electride, count as an atom's unless the density has a maximum there.", "The remaining notes are on the crystal's structure and ground state.", "r²SCAN puts the magnetic metals Cr, Fe and Co too low in energy beside many of their compounds, so one that has been made can seem unstable, most of all where that element is among its competing phases.", "r²SCAN can give a metal moments that are too large, or that the real one lacks, and can choose the wrong order."], "caution": "The crystal's structure or ground state is in some doubt; see the notes after the results.", "values": {"mean_charges_e": {"Sc": 1.52, "Zr": 1.62, "Fe": -0.19, "Si": -0.97}, "charges_of_unlike_sites_e": {"Si1": -1.2, "Si2": -0.75}, "mean_basin_volumes_Å3": {"Sc": 10.4, "Zr": 14.5, "Fe": 13.5, "Si": 18.3}}, "structure": {"cell": {"a": 3.906, "b": 6.525, "c": 12.753}, "sites": [["Sc", "4i", 0, 0, 0.3756], ["Zr", "2b", 0, 0.5, 0.5], ["Fe", "8l", 0, 0.1826, 0.1752], ["Si", "4g", 0, 0.3093, 0], ["Si", "4j", 0.5, 0, 0.2245]], "relaxed_in": "r²SCAN", "starting_structure": "a calculated one from the Open Quantum Materials Database"}, "ground_state": {"method": "r²SCAN", "program": "our DFT code", "energy_above_hull_meV_per_atom": 37, "magnetic_order": "antiferromagnetic"}, "notes_on_the_results": {"notes": ["The remaining notes are on the crystal's structure and ground state.", "In its magnetic order, a distortion shifts atoms by up to 0.02 Å, which is averaged out in the structure that is given."]}, "run_times": {"this_property": ["Our DFT code, r²SCAN single point with Bader charges (22 atoms, 256 k-points, spin-polarised): 1.7 min on 16 vCPUs (Intel Xeon)."]}}